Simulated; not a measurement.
{"material": "amorphous Ge₄₁S₂₂Te₁₉Se₁₈", "family": "selector and phase-change alloys", "design": {"base": "Ge", "second": "Te", "second_percent": 19, "third": "S", "third_percent": 22, "fourth": "Se", "fourth_percent": 18}, "nominal_atomic_percent": {"Ge": 41.0, "S": 22.0, "Se": 18.0, "Te": 19.0}, "method": "One cell of this glass, which learned potentials quenched from the melt and DFT then relaxed. One cell's values scatter about the glass's. The melts were cooled under a load, which was chosen to bring six trial glasses near their measured densities. So fast a quench leaves more disorder than a real glass has, and the composition may really crystallise or unmix. VASP then calculated the cells in r²SCAN+rVV10 at one k-point, without spin. A cell counts as relaxed if no force is over 0.15 eV/Å. A learned potential proposes how the ions follow a strain or a field, and directions in which it slides are pinned. That can leave one cell's modulus a fifth too high. The moduli are Voigt's averages, an upper bound. Neighbours are counted within 0.4 Å of the sum of their covalent radii but not across four-membered rings, and their means are over the atoms. The mean bond length averages each kind of bond's median. The formation energy is from the elements' crystals and molecules, whose runs had their own cutoff and k-meshes, with no correction. The electrons' responses are plain r²SCAN's. The spectrum is of independent electrons on a finer mesh, with the empty bands raised by HSE06's shift. Tauc's line is fitted where α is 100,000 to 400,000 per cm. The index is at 1550 nm, from that spectrum alone. The index leaves out the defects' absorption, below the Tauc gap or under 0.25 eV in r²SCAN. A nearly gapless cell's index can be a fifth from the others'.", "check_against_measurements": {"summary": "Against measurements on chalcogenide films and glasses, this method's mean error, and its root-mean-square error in a change, were: density 3% low and 4% (32 cases, and 1 with no value); Young's modulus 14% low and 20% (32 cases); index 7% high and 11% (18 cases); dielectric constant κ 4% high and 24% (8 cases, and 2 with no value); Tauc gap 22% low and 29% (27 cases). Over amorphous materials of all sorts, they were 1% high and 2% for 50 bond lengths, and 1% high and 13% for 53 coordination numbers. Between like materials the Tauc gap did no better than predicting no change. There were too few cases to judge dielectric constant κ. No formation energy or thermal conductivity was compared.", "properties": {"density": {"bar": "met", "least_change_taken_as_resolved": "10%"}, "Young's modulus": {"bar": "missed, with an error in a change of 20%, against a bar of 13% and 44% for predicting no change", "least_change_taken_as_resolved": "22%"}, "refractive index": {"bar": "missed, with an error in a change of 11%, against a bar of 3.5% and 22% for predicting no change", "least_change_taken_as_resolved": "13%"}, "mean bond length": {"bar": "missed, with an error in a change of 2.7% among films, against a bar of 2% and 22% for predicting no change", "least_change_taken_as_resolved": "4%"}, "mean coordination number": {"bar": "missed, with an error in a change of 13% (15% among films), against a bar of 10% and 69% for predicting no change", "least_change_taken_as_resolved": "17%"}}, "failed": {"Tauc gap, between like materials": "an error in a change of 29%, against a bar of 9% and 24% for predicting no change"}}, "atoms_in_the_cell": {"Ge": 41, "S": 22, "Se": 18, "Te": 19}, "density_g_per_cm3": 4.395, "youngs_modulus_gpa": 25.979, "mean_coordination": 2.84, "mean_bond_length_angstrom": 2.44, "formation_energy_ev_per_atom": -0.113, "static_dielectric_constant": 15.783, "refractive_index": 3.288, "tauc_gap_ev": 0.932, "bulk_modulus_gpa": 19.281, "shear_modulus_gpa": 10.184, "electronic_dielectric_constant": 9.298, "hse06_gap_between_levels_at_gamma_ev": 0.769, "failures": [], "structure_from_the_learned_potential": {"cubic_cell_side_angstrom": 14.1, "positions_angstrom": {"Ge": [[8.115, 2.75, 1.143], [0.531, 8.718, 13.49], [3.938, 1.281, 9.201], [11.676, 2.849, 13.847], [9.252, 10.358, 7.17], [2.209, 13.398, 4.778], [4.545, 2.317, 1.764], [6.352, 1.036, 0.74], [11.758, 7.724, 11.981], [6.798, 12.899, 7.699], [9.499, 6.673, 3.477], [8.774, 6.172, 11.185], [2.247, 1.572, 1.413], [3.375, 10.316, 14.052], [12.323, 11.906, 10.153], [7.142, 4.665, 13.923], [12.543, 2.374, 3.164], [11.338, 0.256, 6.814], [12.01, 8.609, 5.768], [12.227, 4.694, 10.623], [10.633, 7.665, 8.83], [7.929, 1.669, 7.506], [0.99, 13.793, 7.539], [11.76, 4.829, 3.232], [13.761, 5.288, 0.459], [2.68, 7.026, 10.755], [1.564, 9.215, 11.279], [0.615, 7.178, 4.07], [13.104, 7.993, 8.476], [4.648, 11.687, 7.228], [4.149, 1.161, 11.767], [9.362, 1.0, 11.869], [7.038, 4.012, 4.359], [6.472, 11.513, 0.764], [6.112, 8.426, 12.952], [1.958, 4.545, 10.893], [12.208, 13.013, 13.441], [3.09, 8.87, 6.74], [0.133, 1.46, 11.888], [8.937, 10.675, 3.604], [0.58, 6.138, 7.759]], "S": [[3.274, 10.606, 11.84], [13.47, 7.099, 10.668], [10.664, 5.598, 5.045], [8.648, 2.784, 3.35], [13.166, 0.951, 14.029], [0.581, 3.782, 12.519], [7.364, 13.361, 1.642], [8.977, 8.151, 7.434], [13.136, 6.666, 2.557], [6.116, 0.5, 12.696], [10.796, 5.783, 12.477], [7.78, 10.69, 5.522], [4.582, 8.494, 0.474], [7.598, 0.046, 5.994], [10.261, 5.592, 1.673], [10.439, 12.927, 12.129], [4.314, 12.054, 0.945], [2.659, 6.953, 8.398], [5.008, 9.614, 7.883], [0.507, 12.398, 5.882], [12.419, 8.712, 13.826], [9.776, 1.502, 0.253]], "Se": [[2.325, 0.654, 13.261], [1.28, 10.254, 1.016], [13.092, 0.044, 8.805], [8.402, 11.668, 8.959], [0.062, 9.329, 4.855], [7.847, 7.012, 13.924], [0.439, 5.334, 5.564], [11.496, 2.285, 11.414], [6.451, 0.668, 9.276], [10.286, 9.087, 10.774], [1.631, 6.68, 13.968], [11.498, 10.847, 6.74], [10.26, 5.333, 9.002], [13.9, 12.12, 12.065], [7.035, 10.655, 12.692], [7.114, 9.828, 2.315], [9.994, 1.556, 8.575], [10.585, 8.902, 3.464]], "Te": [[12.107, 11.631, 1.572], [6.96, 6.606, 3.856], [10.422, 12.83, 3.343], [4.646, 4.642, 0.6], [2.903, 12.633, 9.001], [7.334, 4.106, 6.933], [0.545, 3.745, 8.803], [0.881, 3.609, 2.346], [0.457, 10.19, 9.03], [7.762, 3.707, 11.595], [2.984, 7.196, 3.075], [5.35, 7.258, 10.759], [4.241, 11.78, 4.67], [4.789, 2.714, 4.279], [4.045, 6.61, 5.508], [12.544, 2.469, 5.846], [2.345, 1.495, 6.201], [4.43, 3.711, 10.946], [1.057, 13.643, 2.497]]}}, "structure_relaxed_by_dft": {"cubic_cell_side_angstrom": 14.169, "positions_angstrom": {"Ge": [[8.157, 2.845, 1.131], [0.52, 8.68, 13.53], [4.014, 1.296, 9.194], [11.747, 2.866, 13.943], [9.252, 10.401, 7.144], [2.28, 13.614, 4.798], [4.55, 2.32, 1.727], [6.391, 1.108, 0.653], [11.766, 7.75, 11.965], [6.857, 12.994, 7.695], [9.514, 6.611, 3.474], [8.779, 6.171, 11.211], [2.252, 1.631, 1.327], [3.387, 10.38, 14.087], [12.515, 11.857, 10.182], [7.221, 4.754, 14.005], [12.694, 2.383, 3.189], [11.43, 0.212, 6.771], [12.018, 8.568, 5.729], [12.079, 4.704, 10.542], [10.588, 7.788, 8.817], [7.992, 1.679, 7.51], [0.986, 13.907, 7.571], [11.875, 4.821, 3.269], [13.811, 5.286, 0.461], [2.704, 7.033, 10.761], [1.592, 9.218, 11.347], [0.628, 7.219, 4.128], [13.12, 8.056, 8.317], [4.726, 11.774, 7.194], [4.109, 1.26, 11.786], [9.432, 0.873, 12.194], [6.981, 4.014, 4.396], [6.476, 11.598, 0.757], [6.189, 8.469, 13.061], [1.957, 4.541, 10.996], [12.367, 13.017, 13.61], [3.141, 8.805, 6.9], [0.035, 1.511, 11.878], [8.936, 10.634, 3.526], [0.704, 6.096, 7.853]], "S": [[3.276, 10.652, 11.878], [13.42, 7.111, 10.595], [10.679, 5.52, 5.052], [8.563, 2.781, 3.372], [13.254, 0.946, 14.089], [0.426, 3.839, 12.541], [7.446, 13.467, 1.5], [8.809, 8.253, 7.52], [13.214, 6.687, 2.604], [6.024, 0.473, 12.72], [10.866, 5.743, 12.475], [7.81, 10.774, 5.469], [4.586, 8.542, 0.455], [7.594, 0.096, 5.972], [10.344, 5.528, 1.69], [10.427, 12.929, 12.586], [4.312, 12.149, 0.891], [2.937, 6.84, 8.478], [5.079, 9.714, 7.899], [0.574, 12.549, 5.874], [12.473, 8.73, 13.824], [9.875, 1.535, 0.419]], "Se": [[2.286, 0.655, 13.264], [1.278, 10.257, 0.975], [13.154, 14.143, 8.838], [8.561, 11.847, 8.901], [0.009, 9.368, 4.875], [7.948, 7.082, 14.057], [0.527, 5.356, 5.585], [11.485, 2.253, 11.505], [6.553, 0.652, 9.315], [10.131, 9.056, 10.919], [1.623, 6.679, 14.081], [11.523, 10.815, 6.725], [10.066, 5.409, 9.038], [14.016, 12.159, 12.144], [7.132, 10.677, 12.806], [6.984, 9.904, 2.355], [10.092, 1.562, 8.502], [10.562, 8.866, 3.358]], "Te": [[12.417, 11.684, 1.739], [6.979, 6.644, 4.04], [10.413, 12.78, 3.206], [4.827, 4.793, 0.873], [3.037, 12.83, 8.987], [7.32, 4.106, 6.965], [0.784, 3.596, 8.841], [0.93, 3.661, 2.358], [0.457, 10.243, 9.166], [7.801, 3.685, 11.709], [3.02, 7.382, 3.152], [5.377, 7.392, 10.831], [4.29, 11.957, 4.65], [4.724, 2.727, 4.261], [4.098, 6.629, 5.535], [12.649, 2.483, 5.853], [2.285, 1.638, 6.317], [4.44, 3.823, 11.298], [1.108, 13.782, 2.515]]}}, "run_times": ["melt and quench on a learned NEP in LAMMPS, and an anneal on PET-MAD-S 1.6, 6 runs (100 atoms): 978 to 1,105 s each on 4 vCPUs (AMD EPYC).", "r²SCAN+rVV10 relaxation in VASP, 6 runs (100 atoms): 459 to 1,159 s each on 16 vCPUs (AMD EPYC).", "r²SCAN response to a field in VASP, 4 runs (100 atoms): 1,639 to 3,666 s each on 16 vCPUs (AMD EPYC, Intel Xeon).", "r²SCAN+rVV10 force constants in VASP, 4 runs (100 atoms): 512 to 588 s each on 16 vCPUs (Intel Xeon).", "r²SCAN+rVV10 elastic constants in VASP, 6 runs (100 atoms): 973 to 1,405 s each on 16 vCPUs (AMD EPYC).", "HSE06 levels in VASP, 4 runs (100 atoms): 143 to 202 s each on 16 vCPUs (AMD EPYC, Intel Xeon).", "r²SCAN optical spectrum in VASP, 4 runs (100 atoms): 581 to 1,052 s each on 16 vCPUs (AMD EPYC)."]}